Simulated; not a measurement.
{"film": "organosilicate glass (SiCOH) with one methyl group to three Si", "guest": "Na", "method": "Plane-wave PAW DFT in our DFT code, at Γ, in fixed periodic cells with one added atom of the guest. Many starts were proposed by a learned potential, and r²SCAN found every structure here, with a cutoff of 330 eV, coarse grids and a held total spin. Energies are single points at those structures, with a free spin and the program's search for lower electronic states, in r²SCAN, r²SCAN+rVV10 and PBEsol at 570 eV, and in HSE06 and DD-PBE0 at 510 eV. (The cutoffs are smooth, and the program's warnings quote their upper ends, 10% higher.) Another method may prefer another site, spin or path than r²SCAN's. DD-PBE0 is PBE0 with 1/ε∞ of exact exchange, here 0.48. A full shell with a wide gap was tested for a magnetic state only in r²SCAN. There is no spin–orbit coupling, and no thermal or zero-point term. A cell's highest filled and lowest empty Kohn–Sham levels are given where they lie at the guest, shifted for its images, which can put them outside the gap.", "cells": "The film is modelled by 5 periodic cells, with no surface, which were chosen from 12 for a low energy and a wide gap. Each was built from chosen groups, with no dangling bond, by Wooten, Winer and Weaire's bond switching on our own rough springs, at a chosen 1.72 g/cm³, so its chemistry is assumed, and a deposited film has more defects. The learned potential PET-MAD-S 1.6 then relaxed each, with or without a brief anneal, and kept whichever of 60 or more local disturbances lowered it, and r²SCAN+rVV10 relaxed it to zero stress. This record uses 3 of them.", "check_against_measurements": "We found no measured energy of solution or charge level to check these against. Ten ions' bonds in silica, two silicate glasses and As₂Se₃ were a mean of 3.7% from those in X-ray absorption, and mostly too long, which missed our mark of 3%. The measured ions have compensating charges nearby, which these lack, and six are in a glass of another composition.", "known_errors": "Cells scatter by a median 0.14 eV, and in 10 trials another seed's first search moved the stablest energy by a mean of 0.15 eV (each about 6% of a typical one), and at worst by 0.65 eV. In cells four times as large, 9 energies at charge +1 moved by a mean of 0.02 eV (about 1%), 16 at +2 by 0.10 eV (2%), and 10 at higher charges by 0.25 eV (5%), and at worst by 0.53 eV. About a tenth of charged sites have a potential that is centred away from the guest, and can be further off. VASP's r²SCAN, at the same structures, differed from 21 energies of solution by a mean of 0.04 eV (1.5%). A search twice as hard found a site over 0.1 eV lower for 16 of 81 charges, and ended that much higher for 3. Real films have rarer and deeper sites, and other defects, than a few small cells do, and their density may differ.", "film_alone": {"atoms_in_a_cell": {"Si": 30, "C": 10, "O": 55, "H": 30}, "density_g_per_cm3": 1.79, "r²SCAN_permittivity_at_Γ_as_a_median_of_three_cells": {"static": 3.27, "optical": 2.07}, "gap_at_Γ_eV": {"r²SCAN": 6.36, "r²SCAN+rVV10": 6.22, "PBEsol": 5.68, "HSE06": 7.25, "DD-PBE0": 10.12}}, "definitions": "An energy of solution is that of moving one atom from its own crystal (bcc Na, relaxed in each semilocal method on a dense mesh), or from the vacuum, to the lowest site found in a cell. Any electrons go to or from the middle of that method's gap. A real contact sets another Fermi level, and each eV higher adds the charge × 1 eV, so a negative energy needn't mean that the metal dissolves. A charge is the whole cell's, and needn't be the guest's oxidation state. Its images are corrected by Kumagai and Oba's scheme. Charges from 0 to +1 were tried. A learned potential relaxed over 100 starts in a cell, in its voids and its bonds, and at each charge r²SCAN relaxed the lowest few and some others. The guest replaces no atom, so a slow reaction with the film could end lower. A charge has values only if r²SCAN leaves no loose electron, hole or spin in the film in at least half of the cells, though the film's own bonds may take up or give a pair of electrons. A level under 0 or over the gap lies in a band. Two of the film's atoms count as bonded up to 0.33 Å over their covalent radii's sum, unless both are Si, Ge, B or P and they share two or more N, O or C neighbours. A bond is listed as broken or made only if their distance also changes by over 0.5 Å, and a metal's contacts with metals, Si or Ge aren't listed.", "stablest_charge_at_mid-gap": {"r²SCAN": "+1", "r²SCAN+rVV10": "+1", "PBEsol": "+1", "HSE06": "+1", "DD-PBE0": "+1"}, "its_mean_energy_of_solution_eV": {"from_its_crystal": {"r²SCAN": -1.44, "r²SCAN+rVV10": -1.57, "PBEsol": -1.29}, "from_the_free_atom": {"r²SCAN": -2.52, "r²SCAN+rVV10": -2.7, "PBEsol": -2.45, "HSE06": -2.62, "DD-PBE0": -2.98}}, "references'_moments_μB": {"the_free_atom": 1.0}, "mean_charge_levels_over_the_valence_edge_eV": {"r²SCAN": {"+1/0": 5.46}, "r²SCAN+rVV10": {"+1/0": 5.36}, "PBEsol": {"+1/0": 4.99}, "HSE06": {"+1/0": 6.24}, "DD-PBE0": {"+1/0": 8.16}}, "methods_agree_on": {"the_stablest_charge": true, "the_sign_from_its_crystal": true, "the_sign_from_the_free_atom": true}, "by_charge": {"0": {"mean_from_its_crystal_eV": {"r²SCAN": 0.84, "r²SCAN+rVV10": 0.68, "PBEsol": 0.86}, "mean_from_the_free_atom_eV": {"r²SCAN": -0.24, "r²SCAN+rVV10": -0.45, "PBEsol": -0.29, "HSE06": -0.01, "DD-PBE0": 0.11}, "r²SCAN_lowest_sites": {"cell 1": {"from_its_crystal_eV": 0.89, "film's_bonds_changed": "none", "neighbours_Å": "O 2.52, O 2.76, O 2.85", "guest's_Bader_charge_e": 0.41, "cell's_moment_μB": 1.0, "guest's_Hirshfeld_moment_μB": 0.42, "atoms_within_3.6_Å_of_the_guest_xyz": "O 0.46 -2.03 -1.42; O -2.58 0.52 -0.84; O -2.02 -1.95 -0.51; H 2.42 -1.34 1.59; Si -0.97 -2.80 -1.44; O -1.67 2.88 -0.28; Si -3.28 -0.92 -0.69; Si -2.45 2.04 -1.40"}, "cell 2": {"from_its_crystal_eV": 0.83, "film's_bonds_changed": "none", "neighbours_Å": "O 2.40, O 2.66, O 2.77", "guest's_Bader_charge_e": 0.51, "cell's_moment_μB": 1.0, "guest's_Hirshfeld_moment_μB": 0.33, "atoms_within_3.6_Å_of_the_guest_xyz": "O -0.38 1.17 2.06; O 1.27 1.98 -1.24; O 1.55 -0.50 2.25; O 1.36 -0.09 -2.90; H 1.72 -2.71 0.10; Si 0.87 0.74 3.04; H 2.91 -1.49 -0.39; Si 2.12 1.25 -2.46; H -2.92 -1.37 -1.35; C 2.69 -2.27 0.34; Si -1.70 2.08 2.39"}, "cell 3": {"from_its_crystal_eV": 0.81, "film's_bonds_changed": "none", "neighbours_Å": "O 2.52, O 2.67", "guest's_Bader_charge_e": 0.35, "cell's_moment_μB": 1.0, "guest's_Hirshfeld_moment_μB": 0.51, "highest_filled_level": {"over_the_film's_valence_edge_eV": 5.28, "share_on_the_guest": 0.45}, "atoms_within_3.6_Å_of_the_guest_xyz": "O 2.28 0.10 -1.07; O 0.75 -1.89 -1.73; Si 2.17 -1.18 -2.09; H 1.24 -1.55 2.71"}}}, "+1": {"mean_from_its_crystal_eV": {"r²SCAN": -1.44, "r²SCAN+rVV10": -1.57, "PBEsol": -1.29}, "mean_from_the_free_atom_eV": {"r²SCAN": -2.52, "r²SCAN+rVV10": -2.7, "PBEsol": -2.45, "HSE06": -2.62, "DD-PBE0": -2.98}, "r²SCAN_lowest_sites": {"cell 1": {"from_its_crystal_eV": -1.32, "charge_correction_in_that_eV": 0.52, "film's_bonds_changed": "none", "neighbours_Å": "O 2.34, O 2.50, O 2.52, O 2.56", "guest's_Bader_charge_e": 0.93, "cell's_moment_μB": 0, "atoms_within_3.6_Å_of_the_guest_xyz": "O -1.72 -1.40 0.75; O 1.88 0.65 -1.53; O 0.27 -0.98 2.30; O 1.21 -1.80 -1.35; Si 2.50 -0.82 -1.21; H -1.95 -0.55 -2.10; O 2.94 -0.80 0.34; Si -1.13 -1.87 2.21; H -2.89 0.64 -1.15; C -2.88 -0.38 -1.54; Si -3.06 -1.63 -0.19"}, "cell 2": {"from_its_crystal_eV": -1.52, "charge_correction_in_that_eV": 0.48, "film's_bonds_changed": "none", "neighbours_Å": "O 2.31, O 2.38, O 2.48, O 2.50", "guest's_Bader_charge_e": 0.92, "cell's_moment_μB": 0, "atoms_within_3.6_Å_of_the_guest_xyz": "O 2.14 -0.44 -0.75; O -2.11 -0.49 0.99; O -0.10 -0.44 2.44; O 1.42 1.99 -0.51; O -2.03 -1.67 -1.34; Si 2.72 1.09 -0.91; Si -1.72 -0.22 2.57; Si -2.71 -1.75 0.14; H -1.56 2.80 -0.73; O 1.11 -2.55 -1.95; Si 2.46 -1.96 -1.31"}, "cell 3": {"from_its_crystal_eV": -1.47, "charge_correction_in_that_eV": 0.49, "film's_bonds_changed": "none", "neighbours_Å": "O 2.35, O 2.38, H 2.41, O 2.49, O 2.77, O 2.82", "guest's_Bader_charge_e": 0.92, "cell's_moment_μB": 0, "atoms_within_3.6_Å_of_the_guest_xyz": "O 1.25 -0.98 1.73; O -0.29 0.27 -2.35; H -1.52 -0.64 1.76; O 0.75 2.37 -0.18; H -0.69 0.75 2.56; O -0.46 -2.62 0.76; O 2.22 0.05 -1.74; C -1.61 0.18 2.49; O 2.19 1.41 1.76; Si 1.17 -0.01 -3.00; Si 0.72 -2.51 1.88; O -1.42 2.50 -1.63; H -2.41 0.84 2.14; Si -1.58 1.25 -2.66; Si 2.22 2.45 0.53; Si 2.53 -0.10 2.29; Si -0.12 3.36 -1.18"}}}}, "run_times": ["the guest's starting places, by geometry alone, 3 runs: 10 s each on 4 vCPUs (AMD EPYC).", "relaxations with a learned potential, and not DFT, 12 runs (126 atoms): 6 to 37 s each on one shared H100.", "relaxations at each charge, in r²SCAN at the searches' cutoff, in our DFT code, 3 runs (126 atoms): 668 to 840 s each on 8 vCPUs (AMD EPYC, Intel Xeon).", "single points in r²SCAN, then r²SCAN+rVV10, then PBEsol, with the search for lower states, in our DFT code, 9 runs (125 to 126 atoms): 50 to 219 s each on 8 vCPUs (AMD EPYC, Intel Xeon).", "single points in HSE06, then DD-PBE0, with the search for lower states, in our DFT code, 9 runs (125 to 126 atoms): 14 to 29 s each on one H200.", "relaxations of the film with the guest taken out, in r²SCAN at the searches' cutoff, in our DFT code, 3 runs (125 atoms): 78 to 110 s each on 4 vCPUs (AMD EPYC).", "the free atom in r²SCAN, in our DFT code (1 atoms): 24 s on 8 vCPUs (AMD EPYC).", "the free atom in r²SCAN+rVV10, in our DFT code (1 atoms): 30 s on 8 vCPUs (AMD EPYC).", "the free atom in PBEsol, in our DFT code (1 atoms): 10 s on 8 vCPUs (AMD EPYC).", "the free atom in HSE06, in our DFT code (1 atoms): 23 s on 8 vCPUs (AMD EPYC).", "the free atom in DD-PBE0, in our DFT code (1 atoms): 29 s on 8 vCPUs (AMD EPYC).", "the guest's own crystal, relaxed in r²SCAN, in our DFT code (1 atoms): 10 s on 8 vCPUs (AMD EPYC).", "the guest's own crystal, relaxed in r²SCAN+rVV10, in our DFT code (1 atoms): 10 s on 8 vCPUs (AMD EPYC).", "the guest's own crystal, relaxed in PBEsol, in our DFT code (1 atoms): 8 s on 8 vCPUs (AMD EPYC)."]}